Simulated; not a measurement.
{"series": "Permittivity and gap: perovskite ATiO₃ with 2 Ca for A in 8 formula units, with its cations in a quasi-random order, stress-free", "what_changes": "A", "about": "These values are gathered from the members' own records, and the series may have further members that aren't given here. A pair of members is compared in the methods that have both. The methods disagree on it if two put it in opposite orders, each by more than any stated margin, and it's otherwise too close to tell if one is within that margin. Signs are counted likewise. A percentage is null where the mean size is within the margin. Agreement between methods doesn't show that they're right.", "quantities": [{"quantity": "1000 over the mean static permittivity", "methods_and_checks": [{"for": ["Ba"], "about": "DFT in VASP at 0 K, in small ordered cells, from structures that the learned potential PET-MAD proposed. Each functional has its own relaxations. A ferroelectric cell's permittivity is that of one frozen domain. So a dopant or strain that makes it more polar can lower it here, and yet raise it at room temperature, by bringing the Curie point nearer. No such permittivity has a check against measurements. Of the checks against measurements that bear on such cells, r²SCAN+rVV10 passed 2 and missed 3, as the members' records say. It missed the check of changes with doping and alloying. A doped cell is one arrangement in one shape of cell, either of which can decide the sign of a change."}, {"for": ["Sr"], "about": "DFT in VASP at 0 K, in small ordered cells, from structures that the learned potential PET-MAD proposed. Each functional has its own relaxations. A ferroelectric cell's permittivity is that of one frozen domain. So a dopant or strain that makes it more polar can lower it here, and yet raise it at room temperature, by bringing the Curie point nearer. No such permittivity has a check against measurements. Of the checks against measurements that bear on such cells, r²SCAN+rVV10 passed 2 and missed 3, as the members' records say. It missed the check of changes with doping and alloying. A doped cell is one arrangement in one shape of cell, either of which can decide the sign of a change. Undoped SrTiO₃ is slightly ferroelectric here in r²SCAN+rVV10 and PBEsol, but not in the LDA, so a change that undoes this can raise its permittivity. The real crystal isn't polar even when cold, because of its ions' quantum motion, which is left out here."}], "members": [{"member": "Ba", "note": "As the cell repeats, its added Ca atoms form endless rows of sites under 4 Å apart. By formal charges, its ions' shifts give a polarisation in µC/cm² of 28.2 in r²SCAN+rVV10, 30.2 in PBEsol and 25.6 in the LDA. Its own record lists a doubt.", "r²SCAN+rVV10": 1.7, "PBEsol": 3.1, "LDA": 4.3}, {"member": "Sr", "note": "As the cell repeats, its added Ca atoms form endless rows of sites under 4 Å apart. Its own record lists a doubt."}]}, {"quantity": "the permittivity between fields of ±1 MV/cm along the most polarisable axis", "methods_and_checks": ["DFT in VASP at 0 K, in small ordered cells, from structures that the learned potential PET-MAD proposed. Each functional has its own relaxations. Of the checks against measurements that bear on such cells, r²SCAN+rVV10 passed none and missed 1, as the members' records say. A doped cell is one arrangement in one shape of cell, either of which can decide the sign of a change."], "members": [{"member": "Ba", "note": "As the cell repeats, its added Ca atoms form endless rows of sites under 4 Å apart. Its own record lists a doubt.", "r²SCAN+rVV10": 192.0, "PBEsol": 180.0, "LDA": 175.0}, {"member": "Sr", "note": "As the cell repeats, its added Ca atoms form endless rows of sites under 4 Å apart. Its own record lists a doubt."}]}, {"quantity": "the gap, in eV", "methods_and_checks": ["DFT in VASP at 0 K, in small ordered cells, from structures that the learned potential PET-MAD proposed. Each functional has its own relaxations, but for the hybrids and any G₀W₀, which are on the r²SCAN+rVV10 structures. Of the checks against measurements that bear on such cells, HSE06 passed 1 and missed none, as the members' records say. A doped cell is one arrangement in one shape of cell, either of which can decide the sign of a change."], "members": [{"member": "Ba", "note": "As the cell repeats, its added Ca atoms form endless rows of sites under 4 Å apart. Its own record lists a doubt.", "PBEsol": 1.92, "LDA": 1.89, "HSE06": 3.42, "dielectric-dependent hybrid": 3.4}, {"member": "Sr", "note": "As the cell repeats, its added Ca atoms form endless rows of sites under 4 Å apart. Its own record lists a doubt.", "r²SCAN+rVV10": 2.49, "PBEsol": 2.1, "LDA": 2.11, "HSE06": 3.62, "dielectric-dependent hybrid": 3.57}]}]}